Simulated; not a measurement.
{"series": "Splitting the dimer of M(nPr)3, in the gas", "what_changes": "the central atom, M", "about": "These values are gathered from the members' own records, and the series may have further members that aren't given here. A pair of members is compared in the methods that have both. The methods disagree on it if two put it in opposite orders, each by more than any stated margin, and it's otherwise too close to tell if one is within that margin. Signs are counted likewise. A percentage is null where the mean size is within the margin. Agreement between methods doesn't show that they're right.", "quantities": [{"quantity": "the reaction's enthalpy at 298 K, in kJ/mol", "methods_and_checks": ["Single points, in Gaussian bases, on PBE0-D3(BJ) structures, with shared vibrational and spin–orbit terms. CCSD(T) is in a triple-zeta basis, with MP2's correction to quadruple zeta. A member may never have been made. The check that follows covers only the members that are marked as within it. On 20 measured enthalpies of splitting dimers (halides of Li, Na, K, Al, Ga, In, Sn and Fe, and Al2Me6), ωB97M-V is off by a mean of 5 kJ/mol (3.1%), and passes the marks that were set beforehand."], "members": [{"member": "Sc(nPr)3", "note": "The dimer is bridged by 2 nPr.", "ωB97M-V": 185.4, "PBE0-D3(BJ)": 188.7, "r²SCAN-D4": 175.6, "ωB97M(2)": 195.1}, {"member": "Y(nPr)3", "note": "The dimer is bridged by 2 nPr.", "ωB97M-V": 197.8, "PBE0-D3(BJ)": 197.9, "r²SCAN-D4": 187.6, "ωB97M(2)": 199.3}, {"member": "La(nPr)3", "note": "The dimer is bridged by 4 nPr.", "ωB97M-V": 188.6, "PBE0-D3(BJ)": 177.5, "r²SCAN-D4": 172.8, "ωB97M(2)": 196.2}, {"member": "B(nPr)3", "note": "The lowest dimer found is a loose pair, with no bonded bridge.", "ωB97M-V": 37.7, "PBE0-D3(BJ)": 36.2, "r²SCAN-D4": 34.6, "ωB97M(2)": 33.3}, {"member": "Al(nPr)3", "note": "It's within the check. The dimer is bridged by 2 nPr.", "ωB97M-V": 83.0, "PBE0-D3(BJ)": 90.7, "r²SCAN-D4": 90.2, "ωB97M(2)": 78.3}, {"member": "Ga(nPr)3", "note": "It's within the check. The dimer is bridged by 2 nPr.", "ωB97M-V": 14.9, "PBE0-D3(BJ)": 21.9, "r²SCAN-D4": 24.4, "ωB97M(2)": 19.7}, {"member": "In(nPr)3", "note": "It's within the check. The lowest dimer found is only partly bridged, by contacts that are longer than usual bonds.", "ωB97M-V": 33.8, "PBE0-D3(BJ)": 29.4, "r²SCAN-D4": 31.9, "ωB97M(2)": 32.6}], "agreement": {"margin": 4.0, "all methods": {"on_each_member's_sign": {"agree": 7, "disagree": 0}, "on_each_pair's_order": {"agree": 18, "disagree": 0, "too_close_to_tell": 3}}, "PBE0-D3(BJ) against ωB97M-V": {"on_each_member's_sign": {"agree": 7, "disagree": 0}, "on_each_pair's_order": {"agree": 19, "disagree": 0, "too_close_to_tell": 2}, "mean_difference": 0.157, "mean_absolute_difference_as_percent_of_the_mean_size": 4.7, "mean_absolute_difference_in_changes_between_members_as_percent_of_their_mean_size": 8.3}, "r²SCAN-D4 against ωB97M-V": {"on_each_member's_sign": {"agree": 7, "disagree": 0}, "on_each_pair's_order": {"agree": 19, "disagree": 0, "too_close_to_tell": 2}, "mean_difference": -3.44, "mean_absolute_difference_as_percent_of_the_mean_size": 7.8, "mean_absolute_difference_in_changes_between_members_as_percent_of_their_mean_size": 11.8}, "ωB97M(2) against ωB97M-V": {"on_each_member's_sign": {"agree": 7, "disagree": 0}, "on_each_pair's_order": {"agree": 18, "disagree": 0, "too_close_to_tell": 3}, "mean_difference": 1.9, "mean_absolute_difference_as_percent_of_the_mean_size": 4.6, "mean_absolute_difference_in_changes_between_members_as_percent_of_their_mean_size": 7.3}}}]}